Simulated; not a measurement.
{"formula": "Bi3PSe3", "space_group": "P2_1/m", "property": "orbital make-up of the electronic states", "method": {"name": "r²SCAN+rVV10, with Löwdin's projections of the states", "program": "our DFT code", "known_error": "In our tests on 61 crystals, our DFT code and VASP agreed within 0.05 eV on a centre and 1 point on a share nine times in ten, but another choice of orbitals often changes a share by 10 to 60% of itself, and typically moves a centre by 0.1 eV, or by 0.3 for an early metal's d and 0.7 for a metal's p."}, "notes": ["Our DFT code projects the states on free atoms' orbitals, made orthogonal by Löwdin's method, and our own script averages over energy, so counts and shares are approximate.", "A shell's centre is the mean energy of the middle 80% of its filled states, over all its element's atoms, and its marks are the means around their 10% and 90% points. Its count includes its share of the bonds, so a formally empty shell has one too.", "Energies are from the valence-band top, and states are counted down to −17 eV. A shell may have gaps between its marks, so its centre is a mean and needn't be a level. Weight in a distant band can pull a mark far out, and the centre too.", "The shares of the highest filled and the lowest empty state are means over any states that are degenerate with them. Those within 0.3 eV can differ, since a flatter band nearby can outweigh that state.", "The rest of the states lies in shells that aren't named, such as most elements' outer s, or in no orbital, as between the atoms.", "These states are calculated without spin–orbit coupling, which would split Bi 6p and Se 4p, and could mix or swap the make-up of the band edges.", "The remaining notes are on the crystal's structure and ground state.", "The ground state's two gaps alone don't show whether spin–orbit coupling has inverted the bands.", "Without spin–orbit coupling, the gap in r²SCAN+rVV10 of a compound of Pb, Bi or Po can be far wider than the real one, as it is in PbTe and Bi₂Te₃.", "With spin–orbit coupling a gap in r²SCAN+rVV10 is usually too narrow, unless the bands are inverted, so it needn't be nearer the real one than the gap without."], "caution": "The crystal's structure or ground state is in some doubt; see the notes after the results.", "values": {"filled_shells": {"Bi 6s": {"electrons_per_atom": 1.9, "centre_eV": -10.38, "lower_mark_eV": -13.5, "upper_mark_eV": -3.9}, "Bi 6p": {"electrons_per_atom": 2.4, "centre_eV": null, "lower_mark_eV": null, "upper_mark_eV": -1.4}, "P 3p": {"electrons_per_atom": 3.8, "centre_eV": -2.37, "lower_mark_eV": null, "upper_mark_eV": -0.6}, "Se 4p": {"electrons_per_atom": 4.5, "centre_eV": -2.18, "lower_mark_eV": -4.9, "upper_mark_eV": -0.6}}, "shares_within_0.3_eV_of_the_valence_band_top_percent": {"Se 4p": 55, "P 3p": 26, "Bi 6s": 11, "Bi 6p": 6, "the rest": 2}, "shares_within_0.3_eV_of_the_conduction_band_bottom_percent": {"Bi 6p": 68, "Se 4p": 13, "P 3p": 4, "Bi 6s": 1, "the rest": 14}, "shares_of_the_highest_filled_state_percent": {"Se 4p": 41, "P 3p": 35, "Bi 6s": 17, "Bi 6p": 5, "the rest": 3}, "shares_of_the_lowest_empty_state_percent": {"Bi 6p": 65, "Se 4p": 11, "P 3p": 4, "Bi 6s": 1, "the rest": 18}}, "structure": {"cell": {"a": 8.315, "b": 4.148, "c": 11.948, "beta": 98.57}, "sites": [["Bi", "2e", 0.083, 0.25, 0.356], ["Bi", "2e", 0.232, 0.25, 0.8878], ["Bi", "2e", 0.5999, 0.25, 0.3575], ["P", "2e", 0.18, 0.25, 0.6546], ["Se", "2e", 0.03, 0.25, 0.1307], ["Se", "2e", 0.5267, 0.25, 0.1263], ["Se", "2e", 0.6774, 0.25, 0.6215]], "relaxed_in": "r²SCAN+rVV10", "starting_structure": "a calculated one from the Alexandria database"}, "ground_state": {"method": "r²SCAN+rVV10", "program": "our DFT code", "energy_above_hull_meV_per_atom": 69, "magnetic_order": "none"}, "notes_on_the_results": {"notes": ["Part of Bi 6p lies far down, among the s bands, which pull its lower mark down to −10.5 eV, and can pull its centre too, which comes out at −3.71 eV, so neither is given as a value.", "Part of P 3p lies far down, among the s bands, which pull its lower mark down to −6.8 eV, so that isn't given as a value.", "The remaining notes are on the crystal's structure and ground state.", "The crystal's relaxation moved far from the starting structure."]}, "run_times": {"this_property": ["Our DFT code, r²SCAN+rVV10 single point with density of states (14 atoms, 84 k-points, 490-point k-mesh for the density of states): 41 s on 16 vCPUs (AMD EPYC)."]}}